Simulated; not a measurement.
{"formula": "TlAlI4", "space_group": "P2_1/c", "property": "surface energy and band edges", "of": {"face": "(0 1 0)", "termination": "I (out of AlI2), with I at 0.67 Å, AlI (out of AlI2) at 1.60 Å and I at 1.92 Å beneath it as cut"}, "method": {"name": "r²SCAN+rVV10 on a slab, with HSE06 for the band edges that are marked so", "program": "dft", "known_error": "In our tests on ten faces, ionisation energies were on average 0.4 eV off in HSE06 and 0.8 in r²SCAN, and up to 1.1 and 1.7 too low (MgO), and seven faces' affinities 0.3 and 0.4 eV off on average, and up to 0.9 and 1.2; the surface energy is untested."}, "notes": ["The cut isn't flat, but goes round some atoms.", "The cut breaks 3.2 Tl–I (3.60 to 3.72 Å) bonds per nm², for the two new faces together.", "The slab is bare and stoichiometric. A learned potential (PET-OMat) chose its cut and starting positions, from which r²SCAN+rVV10 relaxed it, with its middle held. A reconstruction may have been missed.", "The remaining notes are on the crystal's structure and ground state.", "Without spin–orbit coupling, the gap in r²SCAN+rVV10 of a halide of Tl or Pb is typically about 10% too narrow.", "With spin–orbit coupling a gap in r²SCAN+rVV10 is usually too narrow, so it needn't be nearer the real one than the gap without."], "caution": "The crystal's structure or ground state is in some doubt; see the notes after the results.", "structure": {"cell": {"a": 8.001, "b": 7.812, "c": 15.948, "beta": 96.38}, "sites": [["Tl", "4e", 0.2432, 0.008, 0.1399], ["Al", "4e", 0.2554, 0.1414, 0.8607], ["I", "4e", 0.0783, 0.2336, 0.4695], ["I", "4e", 0.0723, 0.1065, 0.7201], ["I", "4e", 0.3604, 0.6528, 0.4117], ["I", "4e", 0.4913, 0.1478, 0.3392]], "relaxed_in": "r²SCAN+rVV10", "starting_structure": "a calculated one from the Materials Project", "slab": {"atoms": 72, "thickness_A": 23.4, "surface_cell": {"a": 8.0, "b": 15.95, "gamma": 96.4}}}, "values": {"surface_energy_J_per_m2": 0.12, "ionisation_energy_eV": 6.62, "electron_affinity_eV": 2.84, "ionisation_energy_hse06_eV": 6.95, "electron_affinity_hse06_eV": 2.69, "gap_at_face_eV": 3.78, "tensile_surface_stress_averaged_over_directions_N_per_m": 0.0, "outer_atoms_move_out_from_slab_middle_A": {"I": -0.07}}, "ground_state": {"method": "r²SCAN+rVV10", "program": "dft", "energy_above_hull_meV_per_atom": 0, "magnetic_order": "none"}, "notes_on_the_results": {"notes": ["The values leave out spin–orbit coupling, which takes the crystal's gap from 3.78 to 3.15 eV, and can move both band edges.", "The remaining notes are on the crystal's structure and ground state.", "The ground state's band edges weren't searched for again with spin–orbit coupling, so its gap with that may be too wide."]}, "run_times": {"this_property": ["The learned potential PET-OMat, first guess at the structure, which DFT may not use (24 atoms): 10 s on 4 vCPUs (AMD EPYC).", "The learned potential PET-OMat, screening and relaxations of candidate slabs, 3 runs (at most 128 atoms): from 63 s (1 face) to 6.7 min (14 faces) on 16 vCPUs, summing to 9.8 min.", "r²SCAN+rVV10 relaxation in a fixed cell, 8 runs (cell with vacuum): from 27 s (24 atoms, 6 k-points, 6 steps) to 4.1 min (72 atoms, 6 k-points, 10 steps) on 16 vCPUs, summing to 16 min.", "r²SCAN+rVV10 single point, 13 runs: from 7 s (24 atoms, 9 k-points, cell with vacuum) to 69 s (48 atoms, 6 k-points, cell with vacuum) on 16 vCPUs, summing to 5.8 min.", "r²SCAN+rVV10 single point (24 atoms, 4 k-points, cell with vacuum): 38 s on 4 vCPUs (Intel Xeon).", "r²SCAN+rVV10 single point with band energies, 4 runs (cell with vacuum): from 48 s (48 atoms, 9 k-points, bands at 20 k-points) to 3.8 min (72 atoms, 6 k-points, bands at 17 k-points) on 16 vCPUs, summing to 9.4 min.", "r²SCAN+rVV10 single point with band energies, 2 runs (24 atoms, bands at 1 k-point): 23 s (9 k-points) and 25 s (8 k-points) on 4 vCPUs (Intel Xeon).", "HSE06 single point with band energies (24 atoms, 9 k-points, bands at 4 k-points): 79 s on 32 vCPUs (Intel Xeon).", "HSE06 single point, 3 runs (cell with vacuum): from 49 s (24 atoms, 4 k-points) to 2.5 min (48 atoms, 2 k-points) on 16 vCPUs (Intel Xeon), summing to 5.0 min.", "Together these used 13 vCPU-hours.", "These runs were for 4 cuts of its faces together."]}}